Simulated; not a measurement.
{"title": "The resistivity that dilute In adds to Ag", "method": "Plane-wave PAW DFT in our DFT code, at 570 eV with a Fermi–Dirac smearing of 0.1 eV. In a small cell of 64 sites, r²SCAN relaxed each defect from one or more shaken starts with no symmetry, and the lowest end was searched for lower electronic and magnetic states in each functional but LAK, which is run without spin, and only where r²SCAN finds no moment. A moment that gains under 0.01 eV is dropped. That form, and up to two within 0.2 eV of it, were then relaxed with their symmetry held in a large cell of 216 sites at the crystal's own lattice, which chose between them. The resistivity is that of a lone defect in the infinite metal, to all orders in the large cell's self-consistent potential (on 4×4×4 k-points), and is averaged over its equivalent sites and orientations. One at.% is one defect for each 100 of the crystal's atoms. PBEsol, RPBE and LAK take the same structure, scaled to their own volume of the crystal. It's the cold, dilute limit, with no phonons, clusters or Kondo effect, and with no spin–orbit coupling unless that is named.", "our tests": "In our r²SCAN tests on about ten symmetric defects in six good metals, a denser mesh or a smearing of 0.04 eV changed the resistivity by at most 2%, and a cell of half the size by at most 4% (or 5% for one very weak scatterer). On 28 impurities' places, about twice as many fresh starts of the same kinds found nothing lower by more than about 0.01 eV, but other kinds of start often did. The functionals' spread is no bound on the error. Where H, B, C, N, O, F, P, S, Cl or Ar stands for a host atom, it was also searched from farther off that site. That found a lower form or pair at about one site in five, as their records say. Other guests had that search only in a few roomy hosts. About 600 of the searched sites also had a wider search in VASP, which led to a still lower form or pair at about 4% of them, so some of the rest probably have one too.", "lab check": "This method passed its lab check on elemental metals. The main method differed from the measured residual resistivities of 67 solutes and vacancies, in 12 elemental metals, by 30% on average, where our limit for passing is 35%. The 6 vacancies were off by a factor of 1.6 on average (5 too high), and the 12 solutes in cobalt by a factor of 1.6 on average (11 too low). The worst was a magnetic solute, too low by a factor of 4.9 in r²SCAN, but within a quarter in three other functionals. The main method differed from 6 less certain values, among them Ru's only two, by a factor of 2.3 on average. We found no measurement for Rh, Ir or a compound.", "host": {"formula": "Ag", "structure": "fcc", "space group": "Fm-3m (225)", "a, b and c in r²SCAN, Å": [4.105, 4.105, 4.105]}, "defects": [{"defect": "In on the Ag site", "the added resistivity in the dilute limit, in µΩ·cm per at.%, as a mean over directions": {"r²SCAN": 1.79, "PBEsol": 1.52, "RPBE": 1.82, "LAK": 2.38}, "the methods' range, as % of their mean": 46, "that resistivity from the small cell, in r²SCAN": {"relaxed": 1.83, "with the host's atoms left on their sites": 1.89}, "the relaxed defect, in r²SCAN": {"nearest atoms' distances from it, Å (and those of their sites in the perfect crystal)": ["12 Ag at 2.93 (2.90)"], "largest move of a host atom, Å": 0.03, "swelling of the crystal at a fixed number of sites, Å³, from the stress": 4.4, "Bader charge, e": 0.46}, "search": {"starts": 1}}], "series": ["The resistivity of In in place of an atom in conductors for wiring", "The resistivity of foreign atoms on the Ag site of Ag"], "structures, in r²SCAN": {"crystal": {"primitive vectors, Å": [[0.0, 2.0523, 2.0523], [2.0523, 0.0, 2.0523], [2.0523, 2.0523, 0.0]], "atoms, Å": ["Ag 0 0 0"], "supercell, in primitive vectors": [[6, 0, 0], [0, 6, 0], [0, 0, 6]]}, "In on the Ag site": {"place in the crystal, Å": [0.0, 0.0, 0.0], "nearest atoms, from there": ["In 0 0 0", "Ag 2.072 2.072 0", "Ag -2.072 -2.072 0", "Ag 2.072 0 2.072", "Ag 0 -2.072 2.072", "Ag -2.072 0 -2.072", "Ag 0 2.072 -2.072", "Ag 0 2.072 2.072", "Ag -2.072 0 2.072", "Ag -2.072 2.072 0", "Ag 0 -2.072 -2.072", "Ag 2.072 0 -2.072", "Ag 2.072 -2.072 0", "Ag 0 0 4.116", "Ag 0 4.116 0", "Ag -4.116 0 0", "Ag 4.116 0 0", "Ag 0 -4.116 0", "Ag 0 0 -4.116"]}}, "run_times": ["r²SCAN relaxation of the perfect crystal in our DFT code (1 atoms): 7 s on 8 vCPUs (AMD EPYC).", "r²SCAN relaxations from several starts, without symmetry, in our DFT code (64 atoms): 450 s on 16 vCPUs (AMD EPYC).", "r²SCAN search for lower electronic states in our DFT code (64 atoms): 453 s on 16 vCPUs (Intel Xeon).", "PBEsol stresses of the perfect crystal, for its volume, in our DFT code (1 atoms): 8 s on 8 vCPUs (AMD EPYC).", "PBEsol search for lower electronic states in our DFT code (64 atoms): 162 s on 16 vCPUs (Intel Xeon 6975P-C).", "RPBE stresses of the perfect crystal, for its volume, in our DFT code (1 atoms): 8 s on 8 vCPUs (AMD EPYC).", "RPBE search for lower electronic states in our DFT code (64 atoms): 135 s on 16 vCPUs (AMD EPYC).", "r²SCAN relaxation in our DFT code (216 atoms): 178 s on 16 vCPUs (Intel Xeon 6975P-C).", "r²SCAN residual resistivity in our DFT code, in which at least one calculation stopped for want of memory: 344 s on 16 vCPUs (AMD EPYC).", "r²SCAN residual resistivity in our DFT code (216 atoms): 460 s on 32 vCPUs (AMD EPYC 9755).", "PBEsol residual resistivity in our DFT code, in which at least one calculation stopped for want of memory: 278 s on 16 vCPUs (AMD EPYC).", "PBEsol residual resistivity in our DFT code (216 atoms): 448 s on 32 vCPUs (Intel Xeon).", "RPBE residual resistivity in our DFT code, in which at least one calculation stopped for want of memory: 324 s on 16 vCPUs (Intel Xeon 6975P-C).", "RPBE residual resistivity in our DFT code (216 atoms): 26 s on one H100.", "LAK stresses of the perfect crystal, for its volume, in our DFT code (1 atoms): 7 s on 8 vCPUs (AMD EPYC).", "LAK residual resistivity in our DFT code, in which at least one calculation stopped for want of memory: 422 s on 16 vCPUs (Intel Xeon).", "LAK residual resistivity in our DFT code (216 atoms): 38 s on one H100.", "r²SCAN residual resistivity in our DFT code, 2 runs (64 atoms): 29 to 31 s each on 16 vCPUs (AMD EPYC, AMD EPYC 9R45).", "r²SCAN single point on the perfect supercell in our DFT code, 2 runs (64 to 216 atoms): 25 to 53 s each on 16 vCPUs (AMD EPYC, Intel Xeon).", "PBEsol single point on the perfect supercell in our DFT code (216 atoms): 50 s on 16 vCPUs (AMD EPYC).", "RPBE single point on the perfect supercell in our DFT code (216 atoms): 50 s on 16 vCPUs (AMD EPYC).", "r²SCAN stresses of the perfect crystal, for its volume, in our DFT code (1 atoms): 6 s on 8 vCPUs (AMD EPYC)."]}